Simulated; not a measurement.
{"formula": "Cr2FeIr6", "space_group": "Fmmm", "property": "magnetic ground state among collinear orders", "method": {"name": "r²SCAN", "program": "dft", "known_error": "On metals of V to Ni other than oxides and halides in our tests, it told rightly whether a magnet has a net moment or is an antiferromagnet in 82 of 96, made strong magnets' net moments 14% too large on average, and gave moments to 13 of 22 that have no magnetic order. Its competing phases and elements may have used any of our builds. Put on one zero, their energies agreed within 0.13 meV per atom in nine of ten, but about one magnetic run in fifty ended in another state."}, "notes": ["The moments are spins alone, and a site's is that within a sphere whose radius is about 0.4 of its atom's shortest bond.", "A label such as Ir1 counts that element's sites, in the structure's order.", "The values with spin–orbit coupling rest on a further run, with no atom moved and the spins started along c. All the others leave it out.", "r²SCAN puts the magnetic metals Cr, Fe and Co too low in energy beside many of their compounds, so one that has been made can seem unstable, most of all where that element is among its competing phases.", "Plain r²SCAN's moments in the antiferromagnetic metals that we tested were about right where the measured ones are large, but 1 to 2 μB too high where those are about 2 μB or less. Plain r²SCAN also gives moments, small or large, to many metals that have no magnetic order."], "caution": "Some of these results are doubtful; see the notes after them.", "structure": {"cell": {"a": 3.813, "b": 11.241, "c": 11.446}, "sites": [["Cr", "8i", 0, 0, 0.3346], ["Fe", "4a", 0, 0, 0], ["Ir", "8h", 0, 0.3371, 0], ["Ir", "16m", 0, 0.1624, 0.1677]], "relaxed_in": "r²SCAN", "starting_structure": "a calculated one from the Alexandria database"}, "values": {"magnetic_order": "antiferromagnetic", "kind_of_order_is_decided_in_this_method": true, "net_moment_μB_per_formula_unit": 0.0, "site_moments_μB": {"Cr": [2.32, -2.32], "Fe": [2.95, -2.95], "Ir1": [0.08, -0.08], "Ir2": [0.06, -0.06]}, "with_spin_orbit": {"sizes_of_spin_moments_μB": {"Cr": 2.32, "Fe": 2.95}}, "without_it_on_the_same_k_points": {"sizes_of_spin_moments_μB": {"Cr": 2.31, "Fe": 2.97}}, "list_of_orders": [{"order": "the ground state's order (spins opposed in all of the Cr–Fe pairs at 2.69 Å, all of the Cr–Cr pairs at 2.72 Å and all of the Cr–Fe pairs at 5.91 Å)", "energy_meV_per_magnetic_atom": -289}, {"order": "spins opposed in all of the Cr–Fe pairs at 2.69 Å, all of the Cr–Cr pairs at 2.72 Å and none of the Cr–Fe pairs at 5.91 Å", "energy_meV_per_magnetic_atom": -278}, {"order": "Cr opposed to Fe (spins opposed in all of the Cr–Fe pairs at 2.69 Å, none of the Cr–Cr pairs at 2.72 Å and all of the Cr–Fe pairs at 5.91 Å)", "energy_meV_per_magnetic_atom": -219}, {"order": "parallel spins", "energy_meV_per_magnetic_atom": 0}]}, "ground_state": {"method": "r²SCAN", "program": "dft", "energy_above_hull_meV_per_atom": 81}, "notes_on_the_results": {"notes": ["By their coarse meshes of k-points, the list's energies can be several meV off.", "Spins are opposed in all of the Cr–Fe pairs at 2.69 Å and in all of the Cr–Cr pairs at 2.72 Å. The spins form alternating (001) layers, 1.9 Å apart.", "This is the lowest state found from 18 collinear starts. The list's distances and energies, per Cr or Fe atom, are from rougher runs with fewer k-points, on the structure relaxed from parallel spins. With the two compared states relaxed and with the full k-points, this state lies 292 meV per Cr or Fe atom below parallel spins. The list leaves out further states, from −192 up."]}}